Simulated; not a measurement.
{"material": "amorphous SiO₂/largely crystalline HfO₂ with an oxide layer of 75% Ge and 25% Nb", "family": "dipole layers between amorphous silica and largely crystalline hafnia", "design": {"dopant": "Nb", "codopant": "Ge", "share": 75}, "added_cations_1e14_per_cm2": {"Ge": 5.44, "Nb": 1.81}, "method": "Learned potentials made this structure. NEP89 quenched the two films, and PET-MAD relaxed them, and then, with every mass set to 25 u, melted the middle of the stack at 5000 K, held it at 3200 K for 4.5 ps, cooled it to 1400 K in 9 ps and then to 100 K, and relaxed it. r²SCAN at 500 eV (PAW, Γ point, dipole correction) then relaxed it for up to 12 steps, towards 0.12 eV/Å. Atoms tagged 0 stayed where the potentials put them, and those tagged 2 moved as one body. The undoped stacks' and crystalline oxides' values were calculated beforehand in the DFT code, with the same PAW files. A threshold shift is the vacuum step of a blank, which is the same stack with a layer of HfO₂, less this stack's.", "check_against_measurements": "This method missed its check: for six elements, differences between mean shifts were 0.32 V off, where 0.25 was allowed and predicting no change gives 0.44. That supports a large change's direction, and not its size. The other quantities are unchecked. No measured shift was compared for Ge. No measured shift was compared for Nb.", "limits": "There is no silicon channel, gate metal or fixed charge, and the layer was put at the interface by hand. The potentials have no explicit long-range electrostatics. PET-MAD's energies favour large dipoles more than r²SCAN's do, so it probably exaggerates differences between layers. The slab's free faces can set its gap. The melt's height is fixed by an assumed volume for each oxide, which the added thickness mostly repeats.", "note": "This is one small glass. Its step scatters from glass to glass by 0.6 to 1.2 V, depending on the layer, so only the mean of many is a prediction. A state's shares are as the DFT code divides it among the atoms, and another division would give other shares.", "zero_of_the_shifts": "The blank only adds HfO₂ to HfO₂, which should shift nothing, yet its vacuum step lies 0.26 ± 0.05 V from that of the stack with no layer, for an unknown cause. So the zero of these shifts is unsure by about that much, and those from the blank were mostly more negative than the measured ones. This layer's mean shift is negative from the blank and positive from the stack with no layer, so the calculation doesn't show which way it moves a threshold.", "threshold_shift_of_all_cells_V": {"mean": -0.084, "standard_error": 0.078, "cells": 128, "mean_from_the_stack_with_no_layer": 0.18}, "r2SCAN": {"vacuum_step_hafnia_less_silica_eV": -0.915, "slab_gap_eV": 3.468, "highest_filled_state_shares": {"O": 0.95, "Si": 0.0, "Hf": 0.04, "Ge": 0.0, "Nb": 0.0}, "lowest_empty_state_shares": {"O": 0.32, "Si": 0.01, "Hf": 0.06, "Ge": 0.03, "Nb": 0.58}, "threshold_shift_V": -0.051, "largest_force_left_eV_per_angstrom": 0.109, "dopants": {"Ge": {"effective_coordination_number": 4.09, "oxygen_bond_angstrom": 1.769, "share_of_its_oxygens_on_Si": 0.33, "share_of_its_oxygens_on_Hf": 0.54}, "Nb": {"effective_coordination_number": 4.42, "oxygen_bond_angstrom": 1.895, "share_of_its_oxygens_on_Si": 0.22, "share_of_its_oxygens_on_Hf": 0.44}}, "Si_O_Si_bridges": 40, "oxygens_on_one_Si": 16, "O_O_bonds": 0}, "HSE06_on_that_structure": {"vacuum_step_hafnia_less_silica_eV": -0.974, "slab_gap_eV": 4.53}, "structure_from_the_learned_potentials": {"cell_angstrom": [10.5, 10.5, 29.0], "elements": "O Si Si Si O O O Si O O O O O O O Si O O Si Si O O Si O O Si O O Si O Si O Si O Si O O O Si O O O O O Si Si O O O Si O O O O Si O O Si O O O O O Si O Si O Si Si Si O O O O Hf O O O Hf Hf O Hf O Hf Hf O O Hf O O O O Hf O O O O Hf Hf O O O Hf O O Hf O O O O Hf O Hf Hf O O Hf Hf Hf O O O O O O O O O Hf O O Hf Hf Hf Hf O O O O Hf O O O O O Ge Ge Ge Ge O Ge O O O Nb Nb O O O O O O O O O Ge O O O", "tags": "0001010110010101001110110111000101111000000100001001010101111010110001011212121111122222121211121222222211212221121212112122121111212212112221111111111111111111111111111", "positions_angstrom": [[7.743, 0.365, 5.443], [9.655, 6.299, 8.062], [7.18, 1.645, 6.318], [9.26, 6.93, 11.168], [1.966, 5.513, 5.646], [2.389, 3.31, 9.55], [10.245, 7.582, 7.277], [2.67, 9.708, 10.2], [2.09, 0.698, 10.594], [6.762, 8.245, 5.249], [7.498, 1.3, 7.896], [8.715, 0.741, 11.514], [8.402, 5.485, 7.412], [6.22, 0.052, 12.386], [0.429, 5.288, 7.984], [0.642, 0.342, 13.745], [3.124, 0.401, 6.67], [3.268, 7.054, 7.408], [1.157, 8.251, 12.137], [6.83, 7.118, 12.989], [7.81, 7.3, 11.721], [9.973, 4.476, 5.692], [5.236, 5.69, 11.049], [5.41, 6.782, 12.249], [5.882, 6.712, 7.236], [3.083, 8.342, 16.792], [10.148, 8.209, 11.592], [7.111, 10.079, 9.991], [1.796, 0.036, 7.54], [5.55, 1.588, 6.119], [4.544, 6.226, 7.994], [2.086, 8.343, 10.836], [3.195, 3.532, 8.086], [9.262, 6.685, 9.575], [9.638, 2.05, 11.751], [8.726, 3.307, 12.169], [1.587, 3.988, 12.498], [1.057, 1.199, 8.434], [6.973, 10.341, 8.445], [4.412, 6.795, 5.11], [4.245, 4.676, 7.612], [9.366, 8.758, 5.258], [4.045, 2.17, 8.195], [4.202, 4.602, 11.61], [7.913, 9.271, 5.838], [8.308, 4.665, 6.014], [7.144, 5.593, 5.211], [2.264, 9.379, 8.585], [0.014, 1.59, 12.993], [2.872, 6.86, 5.83], [5.365, 10.351, 8.087], [4.772, 6.319, 9.61], [7.734, 9.245, 7.487], [4.095, 9.799, 11.07], [6.051, 6.814, 5.624], [0.075, 2.432, 10.503], [7.751, 3.126, 5.988], [7.149, 0.634, 11.212], [6.567, 2.129, 10.917], [4.349, 10.084, 14.011], [1.553, 6.945, 13.025], [1.903, 3.441, 7.074], [9.872, 5.642, 11.951], [0.908, 4.65, 6.551], [6.667, 4.883, 10.92], [4.604, 0.108, 12.402], [0.64, 10.018, 6.569], [0.274, 8.526, 6.078], [4.538, 0.976, 7.237], [1.443, 1.976, 9.785], [1.712, 7.989, 5.44], [8.718, 3.294, 15.691], [8.968, 7.668, 18.846], [2.108, 5.76, 22.069], [6.882, 0.58, 18.225], [10.081, 2.265, 21.862], [8.551, 0.548, 16.73], [2.109, 9.261, 22.072], [3.898, 3.089, 16.648], [4.449, 2.213, 19.923], [3.086, 9.29, 18.112], [9.889, 5.946, 19.72], [0.805, 0.34, 20.13], [3.575, 9.26, 23.469], [6.239, 0.517, 22.368], [7.354, 2.268, 22.07], [4.826, 5.766, 21.885], [6.239, 7.515, 22.368], [5.345, 2.399, 18.146], [4.87, 0.514, 23.842], [3.295, 1.15, 16.583], [7.685, 4.017, 23.886], [9.965, 9.309, 19.764], [10.454, 5.334, 17.837], [3.56, 4.499, 19.873], [7.352, 9.266, 22.073], [3.597, 3.521, 14.802], [3.574, 2.259, 23.47], [8.831, 2.265, 23.45], [10.124, 7.515, 23.817], [7.683, 0.518, 23.885], [10.08, 5.764, 21.862], [3.574, 5.76, 23.467], [4.826, 9.265, 21.886], [7.99, 5.419, 19.328], [9.554, 9.258, 16.406], [2.426, 7.509, 23.886], [5.897, 0.652, 20.11], [2.427, 4.01, 23.885], [4.87, 7.511, 23.843], [0.995, 0.51, 22.35], [3.52, 7.404, 19.925], [1.821, 0.554, 18.438], [0.995, 4.01, 22.348], [0.354, 9.622, 17.878], [2.426, 0.509, 23.89], [7.089, 7.23, 18.312], [8.831, 5.764, 23.45], [3.403, 3.368, 12.873], [5.969, 9.082, 18.36], [10.125, 4.012, 23.818], [5.99, 0.373, 16.369], [10.122, 0.515, 23.818], [4.87, 4.013, 23.844], [5.424, 5.793, 18.431], [4.827, 2.267, 21.887], [2.301, 9.242, 15.671], [5.815, 3.836, 16.268], [4.501, 9.17, 19.76], [0.786, 4.333, 20.054], [2.109, 2.259, 22.072], [6.726, 4.122, 18.405], [0.994, 7.511, 22.348], [8.83, 9.264, 23.45], [6.05, 9.105, 15.615], [7.354, 5.765, 22.071], [10.259, 7.404, 15.917], [5.996, 3.798, 20.251], [7.685, 7.514, 23.884], [6.239, 4.016, 22.368], [10.08, 9.265, 21.862], [7.682, 8.403, 16.577], [3.413, 0.427, 19.857], [4.55, 7.999, 16.227], [1.919, 1.168, 14.349], [7.003, 3.502, 11.943], [3.098, 0.191, 15.122], [4.599, 6.047, 20.02], [0.724, 5.378, 13.007], [8.025, 2.534, 18.222], [9.27, 2.137, 16.992], [8.361, 10.266, 19.275], [0.493, 5.036, 14.726], [6.707, 8.42, 13.895], [7.27, 4.463, 15.23], [0.789, 5.978, 16.342], [6.372, 3.535, 13.586], [10.141, 10.16, 14.786], [6.063, 7.394, 20.253], [0.417, 1.967, 17.459], [0.549, 7.52, 20.246], [2.687, 2.472, 18.744], [2.262, 6.984, 16.956], [2.416, 4.446, 17.215], [3.998, 1.587, 12.387], [2.085, 4.139, 18.927], [7.404, 5.918, 13.981], [1.35, 9.644, 12.919], [7.456, 5.604, 16.788]]}, "structure_after_r2SCAN": {"cell_angstrom": [10.5, 10.5, 29.0], "elements": "O Si Si Si O O O Si O O O O O O O Si O O Si Si O O Si O O Si O O Si O Si O Si O Si O O O Si O O O O O Si Si O O O Si O O O O Si O O Si O O O O O Si O Si O Si Si Si O O O O Hf O O O Hf Hf O Hf O Hf Hf O O Hf O O O O Hf O O O O Hf Hf O O O Hf O O Hf O O O O Hf O Hf Hf O O Hf Hf Hf O O O O O O O O O Hf O O Hf Hf Hf Hf O O O O Hf O O O O O Ge Ge Ge Ge O Ge O O O Nb Nb O O O O O O O O O Ge O O O", "tags": "0001010110010101001110110111000101111000000100001001010101111010110001011212121111122222121211121222222211212221121212112122121111212212112221111111111111111111111111111", "positions_angstrom": [[7.743, 0.365, 5.443], [9.655, 6.299, 8.062], [7.18, 1.645, 6.318], [9.222, 6.998, 11.131], [1.966, 5.513, 5.646], [2.396, 3.316, 9.549], [10.245, 7.582, 7.277], [2.675, 9.738, 10.195], [2.062, 0.716, 10.594], [6.762, 8.245, 5.249], [7.498, 1.3, 7.896], [8.71, 0.818, 11.472], [8.402, 5.485, 7.412], [6.222, 0.158, 12.37], [0.429, 5.288, 7.984], [0.598, 0.47, 13.7], [3.124, 0.401, 6.67], [3.268, 7.054, 7.408], [1.113, 8.329, 12.12], [6.793, 7.211, 12.926], [7.773, 7.397, 11.661], [9.973, 4.476, 5.692], [5.189, 5.761, 11.039], [5.364, 6.881, 12.207], [5.882, 6.712, 7.236], [2.979, 8.442, 16.685], [10.138, 8.272, 11.49], [7.112, 10.102, 9.993], [1.796, 0.036, 7.54], [5.55, 1.588, 6.119], [4.544, 6.226, 7.994], [2.128, 8.386, 10.882], [3.195, 3.532, 8.086], [9.232, 6.704, 9.551], [9.604, 2.146, 11.706], [8.672, 3.397, 12.082], [1.529, 4.095, 12.436], [1.057, 1.199, 8.434], [6.973, 10.341, 8.445], [4.412, 6.795, 5.11], [4.245, 4.676, 7.612], [9.366, 8.758, 5.258], [4.045, 2.17, 8.195], [4.148, 4.689, 11.607], [7.913, 9.271, 5.838], [8.308, 4.665, 6.014], [7.144, 5.593, 5.211], [2.264, 9.379, 8.585], [-0.05, 1.729, 12.982], [2.872, 6.86, 5.83], [5.365, 10.351, 8.087], [4.735, 6.375, 9.598], [7.734, 9.245, 7.487], [4.121, 9.878, 11.017], [6.051, 6.814, 5.624], [0.064, 2.484, 10.463], [7.751, 3.126, 5.988], [7.146, 0.702, 11.175], [6.551, 2.184, 10.84], [4.311, 10.164, 13.937], [1.464, 7.038, 13.048], [1.903, 3.441, 7.074], [9.797, 5.724, 11.948], [0.908, 4.65, 6.551], [6.609, 4.952, 10.888], [4.607, 0.203, 12.346], [0.64, 10.018, 6.569], [0.274, 8.526, 6.078], [4.538, 0.976, 7.237], [1.433, 1.993, 9.776], [1.712, 7.989, 5.44], [8.594, 3.408, 15.63], [8.744, 7.776, 18.839], [1.897, 5.859, 21.991], [6.695, 0.681, 18.142], [9.87, 2.364, 21.785], [8.379, 0.663, 16.628], [1.898, 9.36, 21.994], [3.745, 3.233, 16.584], [4.262, 2.304, 19.847], [2.946, 9.388, 18.004], [9.698, 6.053, 19.655], [0.624, 0.432, 20.054], [3.364, 9.358, 23.392], [6.028, 0.616, 22.29], [7.144, 2.367, 21.992], [4.616, 5.865, 21.808], [6.028, 7.613, 22.29], [5.172, 2.495, 18.072], [4.659, 0.612, 23.764], [3.168, 1.293, 16.5], [7.474, 4.116, 23.808], [9.776, 9.412, 19.694], [10.283, 5.484, 17.771], [3.369, 4.586, 19.8], [7.141, 9.365, 21.995], [3.482, 3.676, 14.738], [3.364, 2.358, 23.392], [8.621, 2.364, 23.372], [9.913, 7.614, 23.739], [7.472, 0.616, 23.807], [9.869, 5.863, 21.785], [3.363, 5.859, 23.39], [4.616, 9.364, 21.808], [7.81, 5.51, 19.245], [9.405, 9.382, 16.328], [2.216, 7.608, 23.808], [5.715, 0.76, 20.036], [2.216, 4.109, 23.808], [4.659, 7.61, 23.765], [0.784, 0.609, 22.273], [3.324, 7.495, 19.828], [1.642, 0.641, 18.375], [0.784, 4.109, 22.27], [0.188, 9.696, 17.806], [2.215, 0.608, 23.813], [6.9, 7.329, 18.222], [8.621, 5.863, 23.372], [3.329, 3.432, 12.826], [5.806, 9.189, 18.308], [9.914, 4.11, 23.74], [5.82, 0.457, 16.278], [9.911, 0.613, 23.74], [4.659, 4.112, 23.766], [5.231, 5.87, 18.347], [4.617, 2.366, 21.809], [2.251, 9.36, 15.548], [5.68, 3.921, 16.192], [4.31, 9.258, 19.675], [0.591, 4.427, 19.979], [1.898, 2.357, 21.994], [6.558, 4.218, 18.342], [0.783, 7.61, 22.27], [8.62, 9.363, 23.372], [5.93, 9.198, 15.509], [7.143, 5.864, 21.993], [10.122, 7.53, 15.82], [5.804, 3.901, 20.176], [7.474, 7.613, 23.807], [6.028, 4.114, 22.291], [9.869, 9.363, 21.785], [7.532, 8.521, 16.523], [3.232, 0.515, 19.776], [4.462, 8.074, 16.166], [1.932, 1.281, 14.199], [6.945, 3.56, 11.889], [3.07, 0.312, 15.051], [4.401, 6.133, 19.936], [0.656, 5.46, 12.983], [7.863, 2.641, 18.144], [9.111, 2.24, 16.923], [8.197, 10.392, 19.174], [0.379, 5.104, 14.684], [6.686, 8.519, 13.822], [7.138, 4.559, 15.169], [0.637, 6.095, 16.274], [6.288, 3.593, 13.519], [10.12, 10.332, 14.786], [5.856, 7.479, 20.172], [0.254, 2.05, 17.397], [0.359, 7.62, 20.172], [2.496, 2.56, 18.684], [2.132, 7.096, 16.822], [2.234, 4.558, 17.156], [4.003, 1.678, 12.324], [1.892, 4.223, 18.858], [7.329, 5.998, 13.909], [1.242, 9.741, 12.872], [7.281, 5.726, 16.708]]}, "run_times": ["melt and quench of 2 cells with the learned potential PET-MAD, 64 runs (169 atoms): 3,325 to 6,371 s each on 4 vCPUs (AMD EPYC, Intel Xeon).", "r²SCAN relaxation, 128 runs (169 atoms): 109 to 1,990 s each on 16 vCPUs (AMD EPYC, Intel Xeon).", "HSE06 single point, 4 runs (169 atoms): 419 to 728 s each on 16 vCPUs (AMD EPYC, Intel Xeon)."]}